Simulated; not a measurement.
{"formula": "YAu3F12", "space_group": "R-3c", "property": "spin–orbit splittings at the band edges", "method": {"name": "r²SCAN with spin–orbit coupling", "program": "dft", "known_error": "In our tests on 11 semiconductors with no atom heavier than tellurium, r²SCAN's split-off energies were typically 5% under the measured ones (in Carrier and Wei, arXiv:cond-mat/0403409), while its gaps are usually too narrow, and its spin splittings have had only one test against measurement (Sakano et al., arXiv:1205.3005)."}, "notes": ["The bands, and so the gap, were made self-consistent with spin–orbit coupling, with no atom moved.", "The crystal has an inversion, which with time reversal keeps every level twofold, so no band's spins are split.", "The remaining notes are on the crystal's structure and ground state.", "In our tests on compounds of Rh, Ir, Pd, Pt or Au with oxygen or a halogen, the gap in r²SCAN was typically 30 to 50% narrower than HSE06's, which may itself be too wide.", "With spin–orbit coupling a gap in r²SCAN is usually too narrow, so it needn't be nearer the real one than the gap without."], "caution": "The crystal's structure or ground state is in some doubt; see the notes after the results.", "values": {"r²SCAN_gap_without_the_coupling_eV": 2.61, "r²SCAN_gap_with_the_coupling_eV": 2.5, "valence_top_at": "Γ", "conduction_bottom_at": "Γ", "valence_spin_splitting_meV": 0, "valence_spin_splitting_coefficient_α_eV_Å": 0, "conduction_spin_splitting_meV": 0, "conduction_spin_splitting_coefficient_α_eV_Å": 0}, "structure": {"cell": {"a": 10.261, "c": 16.02}, "sites": [["Y", "6a", 0, 0, 0.25], ["Au", "18e", 0.4143, 0, 0.25], ["F", "18e", 0.2239, 0, 0.25], ["F", "18e", 0.5998, 0, 0.25], ["F", "36f", 0.0138, 0.1593, 0.8563]], "relaxed_in": "r²SCAN", "starting_structure": "a guess, made by putting other elements into another crystal's structure, and relaxing or resizing it with learned potentials"}, "ground_state": {"method": "r²SCAN", "program": "dft", "energy_above_hull_meV_per_atom": 3, "magnetic_order": "none"}, "notes_on_the_results": {"notes": ["Without the coupling, the valence edge at Γ has three levels within 48 meV. With it, the second pair of levels there lies 59 meV lower than the first, and the third 84 meV lower. The closest fit to one threefold level has a split-off energy of 57 meV, with the reverse of the coupling's sign in p orbitals. That doesn't count as a value, since without the coupling another level lies only 67 meV beyond them, and may be among those pairs.", "Without the coupling, the conduction edge isn't a threefold level that lies clear of the other bands, so it gets no split-off energy.", "The remaining notes are on the crystal's structure and ground state.", "The ground state's band edges weren't searched for again with spin–orbit coupling, so its gap with that may be too wide."]}, "run_times": {"this_property": ["r²SCAN+SOC single point with band energies (32 atoms, 3×3×3 k-mesh, with a search for the band edges over many further k-points): 24 s on 16 vCPUs (AMD EPYC)."]}}